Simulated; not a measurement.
{"formula": "Rb2K4AuO", "space_group": "P1", "property": "orbital make-up of the electronic states", "method": {"name": "r²SCAN, with Löwdin's projections of the states", "program": "our DFT code", "known_error": "In our tests on 61 crystals, our DFT code and VASP agreed within 0.05 eV on a centre and 1 point on a share nine times in ten, but another choice of orbitals often changes a share by 10 to 60% of itself, and typically moves a centre by 0.1 eV, or by 0.3 for an early metal's d and 0.7 for a metal's p."}, "notes": ["Our DFT code projects the states on free atoms' orbitals, made orthogonal by Löwdin's method, and our own script averages over energy, so counts and shares are approximate.", "A shell's centre is the mean energy of the middle 80% of its filled states, over all its element's atoms, and its marks are the means around their 10% and 90% points. Its count includes its share of the bonds, so a formally empty shell has one too.", "What a shell has below the lowest energy that is counted, as in the 2s bands of N, O and F, is left out, so its count can be short.", "Energies are from the Fermi level, and states are counted down to −12 eV, or −17 for Rb 4p and K 3p. A shell may have gaps between its marks, so its centre is a mean and needn't be a level. Weight in a distant band can pull a mark far out, and the centre too.", "Densities of states are of both spins, and are converged to about 5%, except beside narrow peaks and in dips. Those at the Fermi level are averaged over about 0.1 eV, so beside a steep edge they take in its tail.", "The empty d shells of Rb and K aren't projected on, though those of Ca, Sr and Ba are. So the other atoms' figures take in part of that weight, and can read up to about a fifth higher than they would beside one of those three.", "These states are calculated without spin–orbit coupling, which would split Au 5d and Rb 4p."], "caution": "Some of these results are doubtful; see the notes after them.", "values": {"filled_shells": {"Rb 4p": {"electrons_per_atom": 6.0, "centre_eV": -13.1, "lower_mark_eV": -13.3, "upper_mark_eV": -12.9}, "K 3p": {"electrons_per_atom": 5.9, "centre_eV": -15.72, "lower_mark_eV": -15.9, "upper_mark_eV": -15.4}, "Au 5d": {"electrons_per_atom": 9.9, "centre_eV": -4.05, "lower_mark_eV": -4.1, "upper_mark_eV": -4.0}, "O 2p": {"electrons_per_atom": 5.4, "centre_eV": -2.07, "lower_mark_eV": -2.1, "upper_mark_eV": -2.0}}, "states_at_the_fermi_level_per_eV_per_atom": 0.4, "mean_states_per_eV_per_atom_in_ranges_from_the_fermi_level": {"−1.5 to 0 eV": 0.25, "−0.3 to 0 eV": 0.37, "0 to 0.3 eV": 0.46, "0 to 1.5 eV": 0.61}, "shares_at_the_fermi_level_percent": {"O 2p": 3, "the rest": 97}, "states_at_the_fermi_level_per_eV_per_atom_of_its_element": {"Au 5d": 0.007, "O 2p": 0.087}}, "structure": {"cell": {"a": 7.794, "b": 7.95, "c": 8.254, "alpha": 58.7, "beta": 62.47, "gamma": 83.94}, "sites": [["Rb", "1a", 0, 0, 0], ["Rb", "1a", 0.1376, 0.57, 0.5468], ["K", "1a", -0.0078, 0.4008, 0.1134], ["K", "1a", 0.5132, 0.1013, 0.3415], ["K", "1a", 0.6473, 0.6368, 0.8894], ["K", "1a", 0.6644, 0.2404, 0.7759], ["Au", "1a", 0.0182, 0.025, 0.5458], ["O", "1a", 0.8142, 0.3228, 0.9556]], "relaxed_in": "r²SCAN", "starting_structure": "a calculated one from the Alexandria database"}, "ground_state": {"method": "r²SCAN", "program": "our DFT code", "energy_above_hull_meV_per_atom": 31, "magnetic_order": "none"}, "notes_on_the_results": {"notes": ["Within 1.5 eV of the Fermi level the density of states, per eV and atom and averaged over about 0.1 eV, is highest (0.79) at −0.80 eV. It stays above half of that from −0.93 to −0.63 eV. Unaveraged, it is under 0.002, as in a gap or a very light band, from about −1.99 to −0.94 eV.", "The rest of the states lies in shells that aren't named, such as most elements' outer s, or in no orbital, as between the atoms. At the Fermi level it is so large that the named shells are a poor description. Most metals' empty p shells aren't projected on, so their neighbours' counts and shares take in part of that weight."]}, "run_times": {"this_property": ["Our DFT code, r²SCAN single point with density of states (8 atoms, 180 k-points, 1,100-point k-mesh for the density of states): 3.5 min on 16 vCPUs (Intel Xeon)."]}}